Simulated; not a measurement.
{"formula": "MnNi9Ga2", "space_group": "P4/mmm", "property": "Bader charges", "method": {"name": "r²SCAN, with Bader's analysis of the density", "program": "our DFT code", "known_error": "In our tests on over 100 crystals, our DFT code's and VASP's mean charges of an element differed by 0.01 e in the median, and by about 0.3 e at most, in perchlorates, where our DFT code's match a calculation with all the electrons."}, "notes": ["Sites are numbered by element in the order of the structure's list, and are given only where an element's atoms differ by 0.05 e or more.", "A Bader charge is not an oxidation state: in a salt it's usually smaller, and in an alloy it also counts how the atoms share the space.", "Our own script averages the atoms' charges, and gives any maximum of the density on a bond between two like atoms of a non-metal or metalloid to those atoms.", "Electrons between the atoms, as in an electride, count as an atom's unless the density has a maximum there.", "The remaining notes are on the crystal's structure and ground state.", "r²SCAN can give a metal moments that are too large, or that the real one lacks, and can choose the wrong order."], "values": {"mean_charges_e": {"Mn": 0.69, "Ni": -0.18, "Ga": 0.45}, "charges_of_unlike_sites_e": {"Ni1": -0.21, "Ni2": -0.16, "Ni3": -0.15, "Ni4": -0.19}, "mean_basin_volumes_Å3": {"Mn": 10.0, "Ni": 11.3, "Ga": 11.0}}, "structure": {"cell": {"a": 3.548, "c": 10.586}, "sites": [["Mn", "1a", 0, 0, 0], ["Ni", "1c", 0.5, 0.5, 0], ["Ni", "2e", 0, 0.5, 0.5], ["Ni", "2h", 0.5, 0.5, 0.334], ["Ni", "4i", 0, 0.5, 0.1672], ["Ga", "2g", 0, 0, 0.3337]], "relaxed_in": "r²SCAN", "starting_structure": "a calculated one from the Materials Project"}, "ground_state": {"method": "r²SCAN", "program": "our DFT code", "energy_above_hull_meV_per_atom": 6, "magnetic_order": "ferromagnetic"}, "run_times": {"this_property": ["Our DFT code, r²SCAN single point with Bader charges (12 atoms, 726 k-points, spin-polarised): 42 s on 16 vCPUs (AMD EPYC)."]}}